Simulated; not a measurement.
{"formula": "Y7O6F9", "space_group": "C2", "property": "band gap", "method": {"name": "HSE06, without phonons or spin–orbit coupling, but for the values that name the coupling", "program": "dft"}, "notes": ["Coordinates of k are in the reciprocal axes of the conventional cell."], "structure": {"cell": {"a": 38.525, "b": 5.526, "c": 5.437, "beta": 90.17}, "sites": [["Y", "4c", 0.0352, 0.0018, 0.2102], ["Y", "4c", 0.0352, 0.5028, 0.7912], ["Y", "4c", 0.1063, 0.0326, 0.7995], ["Y", "4c", 0.1061, 0.5282, 0.2069], ["Y", "4c", 0.1764, 0.5, 0.7887], ["Y", "4c", 0.1771, 0.9743, 0.2112], ["Y", "4c", 0.2495, 0.0494, 0.7761], ["O", "2a", 0, 0.2408, 0], ["O", "2a", 0, 0.7405, 0], ["O", "4c", 0.0718, 0.2768, 0.0186], ["O", "4c", 0.0716, 0.7773, 0.9849], ["O", "4c", 0.1431, 0.7519, 0.976], ["O", "4c", 0.1451, 0.2517, 0.0319], ["O", "4c", 0.216, 0.7701, 0.9618], ["F", "2b", 0, 0.3201, 0.5], ["F", "2b", 0, 0.8191, 0.5], ["F", "4c", 0.0658, 0.1769, 0.5291], ["F", "4c", 0.0659, 0.678, 0.4732], ["F", "4c", 0.1306, 0.3685, 0.5575], ["F", "4c", 0.1325, 0.8609, 0.4572], ["F", "4c", 0.1941, 0.6153, 0.4074], ["F", "4c", 0.1947, 0.132, 0.5932], ["F", "4c", 0.2144, 0.2703, 0.047], ["F", "4c", 0.2498, 0.4238, 0.6127]], "relaxed_in": "r²SCAN", "starting_structure": "a calculated one from the Materials Project"}, "values": {"band_gap_eV": 6.6, "gap_type": "indirect", "valence_top_at": "zone-boundary point k = (0, 0, 0.5)", "conduction_bottom_at": "Γ", "least_direct_gap_eV": 6.66, "least_direct_gap_at": "Γ", "band_gap_with_spin_orbit_eV": 6.6}, "ground_state": {"method": "r²SCAN", "program": "dft", "energy_above_hull_meV_per_atom": 13, "band_gap_eV": 5.6, "magnetic_order": "none"}, "notes_on_the_results": {"notes": ["Spin–orbit coupling doesn't change the gap in r²SCAN on this structure, and so is taken not to change HSE06's."], "on_the_method": {"known_error": "In our tests on 19 crystals other than halides to which it gave over 6 eV, HSE06 missed the measured gap, mostly an edge of absorption, by 0.65 eV on average, and was usually too narrow."}}, "run_times": {"this_property": ["HSE06 single point with band energies (44 atoms, 20 k-points, bands at 8 k-points): 66 s on 32 vCPUs (AMD EPYC).", "r²SCAN+SOC single point with band energies (44 atoms, 25 k-points, with a search for the band edges over many further k-points): 3.7 min on 16 vCPUs (AMD EPYC).", "Together these used 94 vCPU-minutes.", "Of these, the runs added for a study of the band edges with spin–orbit coupling (methods run: r²SCAN+SOC) used 59 vCPU-minutes.", "A calculation may also rest on runs that weren't added for it."]}}